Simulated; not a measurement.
{"formula": "Pt2TaGa", "space_group": "P6_3/mmc", "property": "electric field gradients and quadrupole couplings", "method": {"name": "r²SCAN", "program": "dft", "known_error": "These runs use's own PAW data, which differ from the ground state's."}, "notes": ["The gradients are for atoms at rest. Vzz is the tensor's principal value of largest size. A coupling is the size of eQVzz/h, for the isotope's tabulated quadrupole moment Q (Stone, IAEA, INDC(NDS)-0833, 2021).", "Spin–orbit coupling is left out, which can move the gradients at and beside Pt and Ta. In our tests it moved some heavy elements' by next to nothing, and Bi's in Bi₂Se₃ by over half.", "We haven't compared a gradient at Pt with measurement, so the known error doesn't cover it."], "caution": "Some of these results are doubtful; see the notes after them.", "values": {"sites": {"Pt": {"Vzz_1e21_V_per_m2": -1.7, "asymmetry": 0.0, "Vzz_axis": "along c (along its bonds to Pt and Ta)"}, "Ta": {"Vzz_1e21_V_per_m2": -25.9, "asymmetry": 0.0, "isotope": "181Ta", "quadrupole_coupling_size_MHz": 1984, "highest_NQR_line_MHz": 425}, "Ga": {"Vzz_1e21_V_per_m2": 12.1, "asymmetry": 0.0, "isotope": "69Ga", "quadrupole_coupling_size_MHz": 50.2, "highest_NQR_line_MHz": 25.1}}}, "structure": {"cell": {"a": 4.251, "c": 8.332}, "sites": [["Pt", "4f", "1/3", "2/3", 0.5883], ["Ta", "2c", "1/3", "2/3", 0.25], ["Ga", "2a", 0, 0, 0]], "relaxed_in": "r²SCAN", "starting_structure": "a calculated one from the Alexandria database"}, "ground_state": {"method": "r²SCAN", "program": "dft", "energy_above_hull_meV_per_atom": 89, "magnetic_order": "none"}, "notes_on_the_results": {"notes": ["By Löwdin's projections in the DFT code, Pt's d orbitals hold 8.88 electrons, and dxy + dx²−y² − (dxz + dyz)/2 − dz² is +0.03, with z along the axis of Vzz. These counts move charge from anions to cations, so they compare only between sites with like neighbours, and to about 0.03 electron. A positive imbalance makes Vzz more positive, but uneven p orbitals, which aren't counted, often outweigh it.", "The gradient at Pt is what is left of large parts that cancel.", "At Ta and Ga, a coarser mesh of k-points may change the gradient by up to a quarter, or by 0.04 × 10²¹ V/m² where it is small."]}, "run_times": {"this_property": ["r²SCAN single point with electric field gradients (8 atoms, 3,610 k-points): 1.9 min on 4 vCPUs (Intel Xeon).", "r²SCAN single point with electric field gradients on a coarser k-mesh as a check (8 atoms, 1,800 k-points): 72 s on 4 vCPUs (Intel Xeon).", "r²SCAN single point (8 atoms, 864 k-points): 20 s on 4 vCPUs (Intel Xeon).", "Together these used 14 vCPU-minutes."]}}